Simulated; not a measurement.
{"series": "Splitting the dimer of MMe2Cl, in the gas", "what_changes": "the central atom, M", "about": "These values are gathered from the members' own records, and the series may have further members that aren't given here. A pair of members is compared in the methods that have both. The methods disagree on it if two put it in opposite orders, each by more than any stated margin, and it's otherwise too close to tell if one is within that margin. Signs are counted likewise. A percentage is null where the mean size is within the margin. Agreement between methods doesn't show that they're right.", "quantities": [{"quantity": "the reaction's enthalpy at 298 K, in kJ/mol", "methods_and_checks": ["Single points, in Gaussian bases, on PBE0-D3(BJ) structures, with shared vibrational and spin–orbit terms. CCSD(T) is in a triple-zeta basis, with MP2's correction to quadruple zeta. A member may never have been made. The check that follows covers only the members that are marked as within it. On 20 measured enthalpies of splitting dimers (halides of Li, Na, K, Al, Ga, In, Sn and Fe, and Al2Me6), ωB97M-V is off by a mean of 5 kJ/mol (3.1%), and passes the marks that were set beforehand."], "members": [{"member": "BMe2Cl", "note": "The lowest dimer found is a loose pair, with no bonded bridge.", "ωB97M-V": 13.3, "PBE0-D3(BJ)": 11.0, "r²SCAN-D4": 11.6, "ωB97M(2)": 10.9, "CCSD(T)": 12.1}, {"member": "AlMe2Cl", "note": "It's within the check. The dimer is bridged by 2 Cl.", "ωB97M-V": 129.0, "PBE0-D3(BJ)": 132.5, "r²SCAN-D4": 130.6, "ωB97M(2)": 126.2, "CCSD(T)": 127.2}, {"member": "GaMe2Cl", "note": "It's within the check. The dimer is bridged by 2 Cl.", "ωB97M-V": 107.7, "PBE0-D3(BJ)": 107.7, "r²SCAN-D4": 110.8, "ωB97M(2)": 108.5, "CCSD(T)": 108.4}, {"member": "InMe2Cl", "note": "It's within the check. The dimer is bridged by 2 Cl.", "ωB97M-V": 134.9, "PBE0-D3(BJ)": 130.9, "r²SCAN-D4": 136.4, "ωB97M(2)": 136.1, "CCSD(T)": 135.9}], "agreement": {"margin": 4.0, "all methods": {"on_each_member's_sign": {"agree": 4, "disagree": 0}, "on_each_pair's_order": {"agree": 5, "disagree": 0, "too_close_to_tell": 1}}, "PBE0-D3(BJ) against ωB97M-V": {"on_each_member's_sign": {"agree": 4, "disagree": 0}, "on_each_pair's_order": {"agree": 5, "disagree": 0, "too_close_to_tell": 1}, "mean_difference": -0.7, "mean_absolute_difference_as_percent_of_the_mean_size": 2.5, "mean_absolute_difference_in_changes_between_members_as_percent_of_their_mean_size": 6.4}, "r²SCAN-D4 against ωB97M-V": {"on_each_member's_sign": {"agree": 4, "disagree": 0}, "on_each_pair's_order": {"agree": 6, "disagree": 0}, "mean_difference": 1.12, "mean_absolute_difference_as_percent_of_the_mean_size": 2.1, "mean_absolute_difference_in_changes_between_members_as_percent_of_their_mean_size": 3.8}, "ωB97M(2) against ωB97M-V": {"on_each_member's_sign": {"agree": 4, "disagree": 0}, "on_each_pair's_order": {"agree": 6, "disagree": 0}, "mean_difference": -0.8, "mean_absolute_difference_as_percent_of_the_mean_size": 1.9, "mean_absolute_difference_in_changes_between_members_as_percent_of_their_mean_size": 3.9}, "CCSD(T) against ωB97M-V": {"on_each_member's_sign": {"agree": 4, "disagree": 0}, "on_each_pair's_order": {"agree": 6, "disagree": 0}, "mean_difference": -0.325, "mean_absolute_difference_as_percent_of_the_mean_size": 1.2, "mean_absolute_difference_in_changes_between_members_as_percent_of_their_mean_size": 2.7}}}]}